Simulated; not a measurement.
{"step": "CH3CH* + O* → CH3C* + OH*", "face": "Ir(100)", "about": "Part of a network of reactions for the thermal atomic layer deposition of Ir on itself. The slab was cut from the crystal at rev-vdW-DF2's lattice (a = 3.859 Å), and is 7.7 Å thick, with its lowest 60% of atoms held. In rev-vdW-DF2 its surface energy is 22% above that of the lowest face that was tried, (111). In rev-vdW-DF2's tests of this slab with Cl, CO and an adatom, a finer k-mesh than the energies' moved an energy of adsorption by up to 0.009 eV (0.5%), a wider cell (where the site was the same) by 0.02 eV (0.9%), and more held layers by 0.06 eV (3.3%), where the percentages are of those energies' mean size. This face is as it was cut. A real clean Ir(100) takes on a denser, nearly hexagonal top layer, which many adsorbates undo, and which wasn't calculated.", "method": "Plane-wave PAW DFT in our DFT code. rev-vdW-DF2 made the structures and vibrations, from starts that learned potentials proposed, and r²SCAN+rVV10, optB88-vdW and RPBE are single points on those structures. optB88-vdW is close kin to rev-vdW-DF2, so their agreement shows little, and RPBE has no dispersion, so it binds large fragments too weakly. A star marks what is adsorbed. Each fragment is alone in its cell on a clean face, where a film that grows is crowded and rough. Energies are electronic, with no zero-point energy unless they say so. The slab is Ir80, with its lowest 48 atoms held, in a cell of 1.19 nm² by 25 Å, with a dipole correction. Its k-mesh is 2×2 shifted for structures and 3×3 shifted for energies, which are extrapolated from a Gaussian smearing of 0.2 eV. Each energy had a search for lower electronic states. rev-vdW-DF2's also tested for a magnet, and the other methods have spin only where it found one. Wavenumbers are with the slab held still, so by the reduced mass the stretch of a bond to one of its atoms is too low, by up to about half where that atom is much the lighter. Reactants and products are each at their lowest found, and apart, from runs that aren't among those timed here. Atoms count as bonded within 1.22 times the sum of their covalent radii plus 0.1 Å, and hollows of different stacking aren't told apart.", "search": "The learned potential PET-MAD began 18 scans and 40 guesses with the bonds half made, and refined the lowest, which it also tried at 24 other places. Another learned potential climbed from 32 copies of the lowest tops. DFT tried 1 of the lowest paths, and a lower one may exist. Moves between sites and conformers are taken to be faster than the step. One calculator jumped between all these structures, which is the likely cause of any warning on its trajectory's energy.", "known_errors": ["Against 15 barriers of small molecules on Ru, Rh, Ir and NiAl, derived from measurements (three are those of functionals that match molecular beams, one of them RPBE), the mean absolute error was 0.41 eV (46% of the mean size) in rev-vdW-DF2, 0.50 (55%) in r²SCAN+rVV10, 0.35 (39%) in optB88-vdW and 0.16 (18%) in RPBE. On average rev-vdW-DF2 put the 7 from the gas 0.56 eV (77%) too low, the 5 splittings on the surface 0.29 eV (31%) too low and the 3 recombinations 0.28 eV (22%) too high. In rev-vdW-DF2, 29 differences between them of over 0.2 eV (0.87 on average) were 58% off, and 86% had the right sign. So rev-vdW-DF2 missed our pass mark (0.2 eV and 25%, with differences under 50% off and 85% right in sign). RPBE met it. Trends between faces are barely tested. No measured case had a halogen, a precursor or a large ligand, or was on Mo or a silicide.", "A random 162 steps were searched again on PET-MAD alone, about three times as hard and from another seed. In rev-vdW-DF2 its top was over 0.1 eV lower (about 14% of a typical barrier) in 24, and that much higher in 11. Only 10 of the lower ones were converged saddles that lead to the products, and those were at most 0.5 eV lower.", "As a test of the program alone, VASP made r²SCAN+rVV10 single points on the same structures for 1099 steps of smaller fragments without spin. Its barriers differed from our DFT code's by a mean 0.004 eV (0.6% of their mean size), and by at most 0.03."], "outcome": "The top is a saddle that was converged on DFT's forces, with a negative curvature along its mode. DFT relaxations from its two sides gave the structures before and after it. Those could stop at 0.05 eV/Å, so either may be a shelf and no true minimum.", "top_above_the_reactants_eV": {"rev-vdW-DF2": 0.37, "r²SCAN+rVV10": 0.41, "optB88-vdW": 0.43, "RPBE": 0.42, "range": "0.06 eV, 15% of their mean size (0.06 eV without RPBE)"}, "reaction_energy_eV": {"rev-vdW-DF2": -0.84, "r²SCAN+rVV10": -0.96, "optB88-vdW": -0.74, "RPBE": -0.81, "range": "0.22 eV, 26% of their mean size (0.22 eV without RPBE)", "signs": "agree"}, "rates": {"about": "By transition-state theory, at kT/h over the highest in free energy of the top and the two sides, with no tunnelling, diffusion or count of equivalent paths. Where two fragments meet, a constant is per site, and is to be multiplied by both coverages. The adsorbate's atoms vibrate harmonically on a rigid slab, with imaginary modes and those under 50 cm⁻¹ raised to that, which understates the entropy of what is loosely bound.", "°C": [200, 300, 400], "forward": {"rev-vdW-DF2_zero_point_change_to_the_top_eV": -0.13, "rev-vdW-DF2_prefactor_over_the_top_at_300_°C_per_s": "3.7e+12", "log10_rate_constant_per_s": {"rev-vdW-DF2": [10.0, 10.5, 10.8], "r²SCAN+rVV10": [9.6, 10.1, 10.5], "optB88-vdW": [9.4, 10.0, 10.4], "RPBE": [9.5, 10.0, 10.5], "range": [0.6, 0.5, 0.4], "range_without_RPBE": [0.6, 0.5, 0.4]}}, "backward": {"rev-vdW-DF2_zero_point_change_to_the_top_eV": -0.14, "rev-vdW-DF2_prefactor_over_the_top_at_300_°C_per_s": "1.5e+12", "log10_rate_constant_per_s": {"rev-vdW-DF2": [0.7, 2.7, 4.1], "r²SCAN+rVV10": [-1.0, 1.3, 2.9], "optB88-vdW": [1.2, 3.1, 4.5], "RPBE": [0.5, 2.5, 4.0], "range": [2.2, 1.8, 1.6], "range_without_RPBE": [2.2, 1.8, 1.6]}}}, "in_rev-vdW-DF2": {"apart": {"CH3CH*": "C to 2 Ir", "O*": "O to 2 Ir", "CH3C*": "C to 4 Ir", "OH*": "O to 2 Ir"}, "along_the_path": {"before": {"eV_against_the_top_on_the_structures_mesh": -0.45, "parting_C1–H2_Å": 1.1, "forming_H2–O7_Å": 2.04, "bonded": "C to 2 Ir; O to 2 Ir"}, "top": {"eV_against_the_top_on_the_structures_mesh": 0.0, "parting_C1–H2_Å": 1.31, "forming_H2–O7_Å": 1.29, "bonded": "C to 2 Ir; O to 2 Ir"}, "after": {"eV_against_the_top_on_the_structures_mesh": -0.8, "parting_C1–H2_Å": 2.43, "forming_H2–O7_Å": 0.98, "bonded": "C to 2 Ir; O to 2 Ir"}}, "at_the_top": {"bonds_to_the_slab_Å": {"C1–Ir(s)": [2.02, 2.02], "O7–Ir(s)": [2.01, 2.01]}, "own_bonds_Å": {"C1–H2": 1.31, "C1–C3": 1.49, "C3–H4": 1.11, "C3–H5": 1.1, "C3–H6": 1.1}, "bader_charge_e": -0.74, "bader_charges_e": {"C1": -0.41, "H2": 0.35, "C3": 0.03, "H4": 0.03, "H5": 0.03, "H6": 0.03, "O7": -0.81}, "work_function_eV": {"clean": 5.81, "with_it": 5.47}, "d_band_centre_of_the_bonded_atoms_when_clean_eV": -2.02, "largest_move_of_a_slab_atom_Å": 0.11, "wavenumbers_cm-1": "1335i 136 143 154 289 376 420 426 535 572 943 954 980 1089 1241 1323 1381 1397 2886 2956 2982", "structure_Å": "C1 0.00 0.00 1.56; H2 0.00 -1.30 1.73; C3 0.00 0.75 2.86; H4 0.02 1.84 2.67; H5 -0.90 0.52 3.44; H6 0.89 0.49 3.46; O7 0.00 -2.57 1.48; Ir(s) -1.37 0.07 0.09; Ir(s) 1.37 0.06 0.09; Ir(s) -1.43 -2.73 0.08; Ir(s) 1.43 -2.73 0.08"}}, "notes_on_the_results": {"doubts": ["The minimum just before the top, with the reactants side by side, lies 0.12 eV below them apart, so the barrier from there is that much higher."]}, "run_times": ["a search for a fragment's poses with the learned potential PET-MAD (86 atoms): 149 s on 16 vCPUs (Intel Xeon).", "a search for a step's saddles with the learned potential PET-MAD (87 atoms): 1,986 s on 16 vCPUs (AMD EPYC).", "rev-vdW-DF2 search for a saddle and its ends in our DFT code, with the learned potential PET-MAD choosing the steps (87 atoms): 381 s on 16 vCPUs (AMD EPYC).", "rev-vdW-DF2 relaxation of a slab in our DFT code (80 atoms): 58 s on 16 vCPUs (Intel Xeon).", "rev-vdW-DF2 single point on a slab in our DFT code, with a search for lower electronic states, 3 runs (80 to 87 atoms): 29 to 641 s each on 16 vCPUs (AMD EPYC).", "r²SCAN+rVV10 single point on a slab in our DFT code, with a search for lower electronic states, 2 runs (80 to 87 atoms): 193 to 332 s each on 16 vCPUs (AMD EPYC, Intel Xeon).", "optB88-vdW single point on a slab in our DFT code, with a search for lower electronic states, 2 runs (80 to 87 atoms): 49 to 87 s each on 16 vCPUs (AMD EPYC).", "RPBE single point on a slab in our DFT code, with a search for lower electronic states, 2 runs (80 to 87 atoms): 56 to 80 s each on 16 vCPUs (AMD EPYC, Intel Xeon).", "searches for saddles and their ends with a learned potential, and not DFT (87 atoms): 17 s on one shared H100.", "rev-vdW-DF2 force constants of an adsorbate by finite differences in our DFT code, 2 runs (87 atoms): 570 to 635 s each on 16 vCPUs (AMD EPYC, Intel Xeon)."]}